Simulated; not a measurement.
{"formula": "Zr3Co6Si5", "space_group": "Pmmn", "property": "magnetic ground state among collinear orders", "method": {"name": "r²SCAN", "program": "dft", "known_error": "On metals of V to Ni other than oxides and halides in our tests, it told rightly whether a magnet has a net moment or is an antiferromagnet in 82 of 96, made strong magnets' net moments 14% too large on average, and gave moments to 13 of 22 that have no magnetic order. Its competing phases and elements may have used any of our builds. Put on one zero, their energies agreed within 0.13 meV per atom in nine of ten, but about one magnetic run in fifty ended in another state."}, "notes": ["The moments are spins alone, and a site's is that within a sphere whose radius is about 0.4 of its atom's shortest bond.", "A label such as Co1 counts that element's sites, in the structure's order.", "Moments that are too large can reverse the polarisation's sign, as they do in iron.", "r²SCAN puts the magnetic metals Cr, Fe and Co too low in energy beside many of their compounds, so one that has been made can seem unstable, most of all where that element is among its competing phases.", "In our tests r²SCAN made most magnetic metals' net moments too large, a few by over half. A weak moment can be several times too large, and even a large one may not be real."], "caution": "Some of these results are doubtful; see the notes after them.", "structure": {"origin_choice": 2, "cell": {"a": 3.799, "b": 11.479, "c": 8.504}, "sites": [["Zr", "2a", 0.25, 0.25, 0.2489], ["Zr", "4e", 0.25, 0.5604, 0.256], ["Co", "2b", 0.25, 0.75, 0.0728], ["Co", "2b", 0.25, 0.75, 0.4775], ["Co", "4e", 0.25, 0.087, 0.5095], ["Co", "4e", 0.25, 0.5651, 0.9156], ["Si", "2a", 0.25, 0.25, 0.6869], ["Si", "4e", 0.25, 0.1302, 0.9704], ["Si", "4e", 0.25, 0.5918, 0.6414]], "relaxed_in": "r²SCAN", "starting_structure": "a calculated one from the Alexandria database"}, "values": {"magnetic_order": "ferrimagnetic", "kind_of_order_is_decided_in_this_method": true, "net_moment_μB_per_formula_unit": 2.89, "magnetisation_T": 0.18, "site_moments_μB": {"Co1": 1.39, "Co2": 0.67, "Co3": -0.3, "Co4": 0.78}, "spin_polarisation_at_fermi_level_percent": -37, "list_of_orders": [{"order": "parallel spins on Co1, Co2 and Co4 with Co3 opposed", "energy_meV_per_magnetic_atom": 0}, {"order": "spins opposed in none of the Co4–Co4 pairs at 2.81 Å and all of the Co2–Co4 pairs at 4.29 Å", "energy_meV_per_magnetic_atom": 5.9}, {"order": "spins opposed in half of the Co4–Co4 pairs at 2.81 Å and none of the Co2–Co4 pairs at 4.29 Å", "energy_meV_per_magnetic_atom": 10.1}]}, "ground_state": {"method": "r²SCAN", "program": "dft", "energy_above_hull_meV_per_atom": 28}, "notes_on_the_results": {"notes": ["By their coarse meshes of k-points, the list's energies can be several meV off.", "The polarisation is averaged over about 0.1 eV, and is negative since it favours the minority spin.", "This is the lowest state found from 60 collinear starts. The list's distances and energies, per magnetic atom, are from rougher runs with fewer k-points, on the structure relaxed from parallel spins. The list leaves out further states, from +19.1 up. The atoms that count as magnetic here are 2/3 of the Co."]}}